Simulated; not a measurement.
{"formula": "CuAu6Sn", "space_group": "C2/m", "property": "plasma frequency and Fermi velocity", "method": {"name": "r²SCAN", "program": "The DFT code and BoltzTraP2 26.3.1", "known_error": "In our tests on 28 metals, its plasma frequencies missed the measured ones by 13% in the median and were mostly too high, most of all in the magnets Fe and FeSn, at 1.7 and 2.6 times the measured."}, "notes": ["BoltzTraP2 interpolated the bands from 3161 irreducible k-points. The sums over the Fermi surface are at 300 K, without spin–orbit coupling. The plasma frequency is Drude's, unscreened. All electrons are taken to have one mean free path λ, which isn't calculated. Correlations that make electrons heavier are left out."], "structure": {"cell": {"a": 5.653, "b": 9.591, "c": 5.212, "beta": 94.41}, "sites": [["Cu", "2a", 0, 0, 0], ["Au", "4i", 0.2465, 0, 0.4464], ["Au", "8j", 0.1163, 0.2286, 0.7542], ["Sn", "2b", 0, 0.5, 0]], "relaxed_in": "r²SCAN", "starting_structure": "a calculated one from the Alexandria database"}, "values": {"plasma_frequency_eV": 5.86, "rms_fermi_velocity_1e5_m_per_s": 9.57, "resistivity_times_mean_free_path_1e-16_ohm_m2": 14.3, "lowest_plasma_frequency_eV": 5.13, "highest_plasma_frequency_eV": 6.35, "resistivity_times_mean_free_path_along_best_axis_1e-16_ohm_m2": 12.2, "resistivity_times_mean_free_path_along_worst_axis_1e-16_ohm_m2": 18.1}, "ground_state": {"method": "r²SCAN", "program": "dft", "energy_above_hull_meV_per_atom": 65, "magnetic_order": "none"}, "notes_on_the_results": {"notes": ["The plasma frequency is 6.35 eV at 14° from c, 6.02 at 14° from the normal to the bc plane and 5.13 along b, with a root mean square of 5.86. On their own k-mesh, these sums have 0.25 states per eV and atom at the Fermi level.", "The resistivity times λ is 12.2 × 10⁻¹⁶ Ω m² at 3° from c, 13.9 at 3° from the normal to the bc plane and 18.1 along b, with a harmonic mean of 14.3."]}, "run_times": {"this_property": ["r²SCAN single point with band energies, 10 runs (8 atoms, 320 k-points): from 12 s (bands at 161 k-points) to 26 s (bands at 1,054 k-points) on 16 vCPUs (AMD EPYC), summing to 3.2 min.", "BoltzTraP2, band interpolation and Boltzmann transport, 4 runs (8 atoms, 4 bands): from 10 s (161 irreducible k-points) to 71 s (3,161 irreducible k-points) on 4 vCPUs (AMD EPYC), summing to 1.8 min.", "Together these used 59 vCPU-minutes."]}}